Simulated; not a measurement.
{"fragment": "CH3CH2O", "formula": "C2H5O", "covered_by": "PhMe*, 2 in the cell, or 1.1 a nm²", "abbreviations": {"PhMe": "toluene, C7H8"}, "face": "Mo(110)", "about": "Part of a network of reactions for the thermal atomic layer deposition of Mo on itself. The slab was cut from the crystal at rev-vdW-DF2's lattice (a = 3.149 Å), and is 6.7 Å thick, with its lowest 50% of atoms held. In rev-vdW-DF2's tests of this slab with Cl, CO and an adatom, a finer k-mesh than the energies' moved an energy of adsorption by up to 0.03 eV (1.5%), a wider cell (where the site was the same) by 0.02 eV (0.8%), and more held layers by 0.02 eV (0.9%), where the percentages are of those energies' mean size. ", "method": "Plane-wave PAW DFT in our DFT code. rev-vdW-DF2 made the structures and vibrations, from starts that learned potentials proposed, and r²SCAN+rVV10, optB88-vdW and RPBE are single points on those structures. optB88-vdW is close kin to rev-vdW-DF2, so their agreement shows little. RPBE has no dispersion, so it binds large fragments too weakly, to the slab and to each other. A star marks what is adsorbed. Energies are electronic, with no zero-point energy unless they say so. PET-MAD ran with D3 dispersion. The slab is Mo100, with its lowest 50 atoms held, in a cell of 1.75 nm² by 25 Å, with a dipole correction. Its k-mesh is 2×2 shifted for structures and 3×3 for energies, which are extrapolated from a Gaussian smearing of 0.2 eV. Each energy had a search for lower electronic states. rev-vdW-DF2's also tested for a magnet, and the other methods have spin only where it found one. In a bond or a structure the slab's atoms are marked (s) and the layer's (l), and z is from the slab's highest atom under the layer alone. Atoms count as bonded within 1.22 times the sum of their covalent radii plus 0.1 Å, and hollows of different stacking aren't told apart. Wavenumbers are with the slab held still, so by the reduced mass the stretch of a bond to one of its atoms is too low, by up to about half where that atom is much the lighter. The layer is held still too, so the stretch of a heavy atom's bond to one of its light atoms can be several times too low. The layer's copies are spectators, and whatever the equation names is added to them. Every structure has that same count, which stay whole on the slab but are arranged anew, and its energy is taken against the layer alone, as its own search arranged it, which needn't be the lowest way. What is added can squeeze the spectators into the rest of a small cell, which can cost more than on a wide face at this coverage. Only a metal atom that is added, bare or in a complex, may bond to spectators, and not if one of its ligands is their like. Any other bond to one counts as another species, and so as another step. Whether such a layer would form, or last at a process's temperature, isn't tested here.", "the_layer_alone_in_rev-vdW-DF2": {"copies_by_their_bonds": {"C to 1 Mo (×3); C to 2 Mo (×2); C to 3 Mo": 2}}, "known_errors": ["Against 9 binding energies of H, O and small molecules on Ru, Rh and Ir, derived from measurements, the mean absolute error was 0.33 eV (29% of the mean size) in rev-vdW-DF2, 0.49 (43%) in r²SCAN+rVV10, 0.33 (29%) in optB88-vdW and 0.29 (25%) in RPBE. In rev-vdW-DF2, all of them were too strong. RPBE's error is mostly that of NH₃ and two alkanes, which it binds too weakly or not at all. In rev-vdW-DF2, 7 differences between them of over 0.2 eV (0.61 on average) were 25% off, and 100% had the right sign. So rev-vdW-DF2 missed our pass mark (0.2 eV and 25%, with differences under 50% off and 85% right in sign). Trends between faces are barely tested. No measured case had a halogen, a precursor or a large ligand, or was on Mo or a compound.", "That check is of clean faces. Among spectators only two values were checked, water's binding among O on Ru and CO's barrier to burning among O on Rh (with 0.44 of a layer, against the measured 0.5), and the mean absolute error was 0.18 eV (20% of the mean size) in rev-vdW-DF2, 0.33 (37%) in r²SCAN+rVV10, 0.18 (21%) in optB88-vdW and 0.27 (30%) in RPBE. These are too few for a pass.", "A lower arrangement may exist. A fragment that is no step's reactant has seldom had such a start.", "Of 161 random states and tops on covered faces, a search twice as long from another seed found one lower by over 0.1 eV for 29 (18%), by 1.12 eV at most, and only a higher one for 25. It found one for 1 of the 2 that had none.", "In 14 random cases with no spin in the narrower cells, VASP's r²SCAN+rVV10 gave the saddles' heights over their two ends within 0.008 eV of this program's on average (1.0% of their mean size), and 0.04 eV at worst."], "search": "The learned potential PET-MAD relaxed 73 starts, and then 32 changes to the lowest. Some were set aside, as a spectator broke up (2 starts). Another learned potential relaxed the lowest again. DFT relaxed 4 of the proposed structures.", "reaction": "2 CH4(g) + H2O(g) → CH3CH2O* + 2.5 H2(g)", "its_energy_eV": {"covered": {"rev-vdW-DF2": -0.09, "r²SCAN+rVV10": -0.06, "optB88-vdW": -0.21, "RPBE": 1.08, "range": "1.29 eV, 358% of their mean size (0.15 eV without RPBE)", "signs": "differ, but only by RPBE's"}, "clean": {"rev-vdW-DF2": -0.16, "r²SCAN+rVV10": -0.14, "optB88-vdW": -0.27, "RPBE": 0.97}}, "rise_from_the_clean_face_eV": {"rev-vdW-DF2": 0.07, "r²SCAN+rVV10": 0.08, "optB88-vdW": 0.06, "RPBE": 0.12, "range": "0.06 eV, of values near zero (0.02 eV without RPBE)", "signs": "agree"}, "in_rev-vdW-DF2": {"bonded": "O to 3 Mo", "bonded_on_the_clean_face": "O to 3 Mo", "bonds_to_the_slab_Å": {"O8–Mo(s)": [2.14, 2.22, 2.23]}, "own_bonds_Å": {"C1–H2": 1.1, "C1–H3": 1.1, "C1–H4": 1.1, "C1–C5": 1.51, "C5–H6": 1.1, "C5–H7": 1.1, "C5–O8": 1.45}, "bader_charge_e": -0.64, "bader_charges_e": {"C1": 0.01, "H2": 0.0, "H3": 0.01, "H4": 0.01, "C5": 0.45, "H6": 0.01, "H7": 0.01, "O8": -1.15}, "work_function_eV": {"the_layer_alone": 3.99, "with_it": 3.73}, "wavenumbers_cm-1": "48 75 111 213 231 275 323 496 790 852 990 1074 1127 1250 1328 1353 1423 1429 1446 2909 2924 2952 2994 3007", "to_the_nearest_spectators_Å": ["H6–H(l) 2.48", "H7–H(l) 3.57"], "structure_Å": "C1 0.00 0.00 3.38; H2 0.97 0.43 3.08; H3 -0.07 0.04 4.48; H4 -0.02 -1.06 3.07; C5 -1.15 0.77 2.76; H6 -2.12 0.33 3.04; H7 -1.13 1.83 3.04; O8 -1.07 0.72 1.31; Mo(s) -1.36 -0.99 -0.09; Mo(s) -2.35 1.64 -0.13; Mo(s) 0.44 1.55 -0.08; H(l) -4.22 1.57 2.62; H(l) -0.22 5.22 2.44"}, "notes": ["Some of the clean face's values are from a cell of another width."], "run_times": ["a search for a fragment's layers with the learned potential PET-MAD (175 atoms): 1,630 s on 16 vCPUs (AMD EPYC).", "anneals by molecular dynamics, and relaxations with a learned potential, and not DFT (130 atoms): 56 s on one shared H100.", "relaxations with a learned potential, and not DFT, 2 runs (130 to 138 atoms): 2 s each on one shared H100.", "rev-vdW-DF2 relaxation of a slab in our DFT code, 8 runs (130 to 138 atoms): 280 to 654 s each on 16 vCPUs (AMD EPYC, Intel Xeon).", "rev-vdW-DF2 single point on a slab in our DFT code, with a search for lower electronic states, 3 runs (130 to 138 atoms): 67 to 806 s each on 16 vCPUs (AMD EPYC).", "a search for a fragment's poses with the learned potential PET-MAD (108 atoms): 529 s on 16 vCPUs (AMD EPYC).", "a search for a fragment's poses among spectators with the learned potential PET-MAD (138 atoms): 862 s on 16 vCPUs (Intel Xeon).", "r²SCAN+rVV10 single point on a slab in our DFT code, with a search for lower electronic states, 2 runs (130 to 138 atoms): 367 to 519 s each on 16 vCPUs (AMD EPYC, Intel Xeon).", "optB88-vdW single point on a slab in our DFT code, with a search for lower electronic states, 2 runs (130 to 138 atoms): 108 to 197 s each on 16 vCPUs (AMD EPYC, Intel Xeon).", "RPBE single point on a slab in our DFT code, with a search for lower electronic states, 2 runs (130 to 138 atoms): 120 to 122 s each on 16 vCPUs (AMD EPYC, Intel Xeon).", "rev-vdW-DF2 force constants of an adsorbate by finite differences in our DFT code, 2 runs (138 atoms): 818 to 1,021 s each on 16 vCPUs (AMD EPYC)."]}